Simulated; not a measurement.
{"formula": "CeCoSi2", "space_group": "Cmcm", "property": "magnetocrystalline anisotropy and orbital moments", "method": {"name": "r²SCAN with spin–orbit coupling, by second variation with a local stand-in for r²SCAN's exchange–correlation kernel in the spins' response", "program": "dft", "known_error": "Our tests hardly cover such a crystal, and so don't give its error."}, "notes": ["None of the figures below is given as a value, since its Ce has a 4f moment, which semilocal functionals spread into a band, so that in our tests on CeRh₃B₂ and CePd₂Al₃, of three such metals, PBE's easy direction was wrong.", "The finest k-mesh has 1,344 points, with 149 empty bands and a smearing of 0.1 eV.", "The remaining notes are on the crystal's structure and ground state.", "r²SCAN leaves the 4f electron of trivalent Ce at the Fermi level, which can make an insulator a metal. A partly filled 4f shell has several states in r²SCAN, and a calculation can end in one that is up to 0.1 eV per atom above the lowest."], "caution": "The crystal's structure or ground state is in some doubt; see the notes after the results.", "structure": {"cell": {"a": 4.051, "b": 16.366, "c": 4.006}, "sites": [["Ce", "4c", 0, 0.1098, 0.25], ["Co", "4c", 0, 0.3214, 0.25], ["Si", "4c", 0, 0.4589, 0.25], ["Si", "4c", 0, 0.7503, 0.25]], "relaxed_in": "r²SCAN", "starting_structure": "a calculated one from the Materials Project"}, "values": {"anisotropy_constant_MJ_per_m3": null}, "ground_state": {"method": "r²SCAN", "program": "dft", "energy_above_hull_meV_per_atom": 0, "magnetic_order": "antiferromagnetic", "kind_of_order_is_decided_in_this_method": false}, "notes_on_the_results": {"notes": ["Spin–orbit coupling is added to the collinear state by second variation. In r²SCAN the spin moments within atomic spheres are Ce ±0.35, Co ±0.09 μB.", "The easiest direction comes out as b. Spins along a cost 1.07 meV per magnetic atom more, and along c, the hardest, 1.20. The barrier between the first two is K = 2.58 MJ/m³, to within about 0.07 from the k-points and their smearing.", "Orbital moments within atomic spheres, in second variation, with the spins along b and then along a, and positive where parallel to the atom's spin: Ce −0.112 and −0.161; Co 0.008 and 0.008 μB.", "In the calculated order, spins are parallel out to 4.05 Å, and opposed in all of the Ce–Ce pairs at 4.11 Å and in none at 5.40 Å. The real crystal's pattern can be another.", "The remaining notes are on the crystal's structure and ground state.", "The magnetic order is undecided, since the lowest states are too close to rank with confidence. DFT often gives a metal weak moments that the real one lacks, so this one's may not be real."]}, "run_times": {"this_property": ["r²SCAN single point with force-theorem magnetic anisotropy, 2 runs (16 atoms, 168 k-points, spin-polarised): 78 s and 3.8 min (1,344-point k-mesh for the non-self-consistent bands) on 16 vCPUs (AMD EPYC).", "pymatgen, Ewald sums of magnetic dipoles: 1 s on 4 vCPUs (AMD EPYC).", "Together these used 82 vCPU-minutes."]}}